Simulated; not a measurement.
{"formula": "Sc2HfCo2", "space_group": "Cmmm", "property": "Bader charges", "method": {"name": "r²SCAN, with Bader's analysis of the density", "program": "our DFT code", "known_error": "In our tests on over 100 crystals, our DFT code's and VASP's mean charges of an element differed by 0.01 e in the median, and by about 0.3 e at most, in perchlorates, where our DFT code's match a calculation with all the electrons."}, "notes": ["A Bader charge is not an oxidation state: in a salt it's usually smaller, and in an alloy it also counts how the atoms share the space.", "Our own script averages the atoms' charges, and gives any maximum of the density on a bond between two like atoms of a non-metal or metalloid to those atoms.", "Electrons between the atoms, as in an electride, count as an atom's unless the density has a maximum there.", "The values leave out spin–orbit coupling.", "The remaining notes are on the crystal's structure and ground state.", "r²SCAN puts the magnetic metals Cr, Fe and Co too low in energy beside many of their compounds, so one that has been made can seem unstable, most of all where that element is among its competing phases.", "r²SCAN can give a metal moments that are too large, or that the real one lacks, and can choose the wrong order."], "structure": {"cell": {"a": 3.148, "b": 18.782, "c": 3.102}, "sites": [["Sc", "4i", 0, 0.1677, 0], ["Hf", "2a", 0, 0, 0], ["Co", "4j", 0, 0.4169, 0.5]], "relaxed_in": "r²SCAN", "starting_structure": "a calculated one from the Alexandria database"}, "values": {"mean_charges_e": {"Sc": 1.06, "Hf": 1.37, "Co": -1.75}, "mean_basin_volumes_Å3": {"Sc": 17.0, "Hf": 13.8, "Co": 22.0}}, "ground_state": {"method": "r²SCAN", "program": "our DFT code", "energy_above_hull_meV_per_atom": 68, "magnetic_order": "antiferromagnetic"}, "run_times": {"this_property": ["Our DFT code, r²SCAN single point with Bader charges (10 atoms, 480 k-points, spin-polarised): 25 s on 16 vCPUs (AMD EPYC)."]}}